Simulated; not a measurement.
{"formula": "YTi3", "space_group": "P6_3/mmc", "property": "orbital make-up of the electronic states", "method": {"name": "r²SCAN, with Löwdin's projections of the states", "program": "our DFT code", "known_error": "In our tests on 61 crystals, our DFT code and VASP agreed within 0.05 eV on a centre and 1 point on a share nine times in ten, but another choice of orbitals often changes a share by 10 to 60% of itself, and typically moves a centre by 0.1 eV, or by 0.3 for an early metal's d and 0.7 for a metal's p."}, "notes": ["Our DFT code projects the states on free atoms' orbitals, made orthogonal by Löwdin's method, and our own script averages over energy, so counts and shares are approximate.", "A shell's centre is the mean energy of the middle 80% of its filled states, over all its element's atoms, and its marks are the means around their 10% and 90% points. Its count includes its share of the bonds, so a formally empty shell has one too.", "Energies are from the Fermi level, and states are counted down to −17 eV. A shell may have gaps between its marks, so its centre is a mean and needn't be a level. Weight in a distant band can pull a mark far out, and the centre too.", "Densities of states are of both spins, and are converged to about 5%, except beside narrow peaks and in dips. Those at the Fermi level are averaged over about 0.1 eV, so beside a steep edge they take in its tail.", "The rest of the states lies in shells that aren't named, such as most elements' outer s, or in no orbital, as between the atoms. Most metals' empty p shells aren't projected on, so their neighbours' counts and shares take in part of that weight.", "The d shell of Y is wide enough to take in part of the neighbours' states, so its weight in the filled states and at the Fermi level can be too high.", "The remaining notes are on the crystal's structure and ground state.", "r²SCAN can give a metal moments that are too large, or that the real one lacks, and can choose the wrong order."], "caution": "The crystal's structure or ground state is in some doubt; see the notes after the results.", "values": {"filled_shells": {"Y 4d": {"electrons_per_atom": 2.4, "centre_eV": -1.33, "lower_mark_eV": -2.6, "upper_mark_eV": -0.4}, "Ti 3d": {"electrons_per_atom": 2.9, "centre_eV": -1.09, "lower_mark_eV": -2.2, "upper_mark_eV": -0.3}}, "states_at_the_fermi_level_per_eV_per_atom": 0.9, "mean_states_per_eV_per_atom_in_ranges_from_the_fermi_level": {"−1.5 to 0 eV": 1.39, "−0.3 to 0 eV": 0.95, "0 to 0.3 eV": 1.2, "0 to 1.5 eV": 1.57}, "shares_at_the_fermi_level_percent": {"Ti 3d": 77, "Y 4d": 13, "the rest": 10}, "states_at_the_fermi_level_per_eV_per_atom_of_its_element": {"Y 4d": 0.46, "Ti 3d": 0.92}}, "structure": {"cell": {"a": 6.355, "c": 4.801}, "sites": [["Y", "2c", "1/3", "2/3", 0.25], ["Ti", "6h", 0.8492, 0.6984, 0.25]], "relaxed_in": "r²SCAN", "starting_structure": "a calculated one from the Open Quantum Materials Database"}, "ground_state": {"method": "r²SCAN", "program": "our DFT code", "energy_above_hull_meV_per_atom": 199, "magnetic_order": "antiferromagnetic"}, "notes_on_the_results": {"notes": ["Within 1.5 eV of the Fermi level the density of states, per eV and atom and averaged over about 0.1 eV, is highest (2.13) at the upper end of that range. Within 1.5 eV of the Fermi level it is lowest (0.81) at −0.10 eV.", "The remaining notes are on the crystal's structure and ground state.", "In its magnetic order, a distortion strains the crystal by up to 0.4% and shifts atoms by up to 0.04 Å, which is averaged out in the structure that is given."]}, "run_times": {"this_property": ["Our DFT code, r²SCAN single point with density of states (16 atoms, 192 k-points, 924-point k-mesh for the density of states, spin-polarised): 88 s on 16 vCPUs (AMD EPYC)."]}}